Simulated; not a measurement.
{"formula": "ZnAl2Se4", "space_group": "Fd-3m", "property": "Seebeck coefficient against doping and temperature", "of": {"carriers": "holes"}, "method": {"name": "Boltzmann equation at a constant relaxation time, on HSE06's bands with spin–orbit coupling, as our own script fitted them to its levels and r²SCAN's", "program": "The DFT code and BoltzTraP2 26.3.1", "known_error": "In our only tests with gaps over 1 eV in r²SCAN, on three oxides and TiCoSb, whose gaps reach 2.2 eV, it fell short of all 14 measured coefficients, typically by a third."}, "notes": ["BoltzTraP2 interpolated the bands from 113 k-points that symmetry leaves distinct, and misses further points near the edges by about 2 meV.", "Each mass is that of one parabolic band with as many holes and the same conductivity or Seebeck coefficient.", "While one sign of carrier conducts, the coefficient depends on how the relaxation time changes with energy, and not on its length. The second set of values has scattering in proportion to the density of states, which in doped crystals missed measurements by more, nearly always falling short, and sometimes had the wrong sign.", "The highest power factor is sought among the dopings of 10¹⁷ to 10²¹ per cm³ that give the coefficient the carriers' own sign, and leave the Fermi level within 0.5 eV of the gap.", "Doping only moves the Fermi level in the static crystal's bands, which is crude at 10²¹ per cm³. Phonon drag and polarons are left out, and whether the crystal can be so doped or so heated isn't calculated.", "The remaining notes are on the crystal's structure and ground state.", "A real form can lie above another if it is made at high pressure or temperature. DFT can also misrank two forms, as r²SCAN puts rutile above anatase, and hcp Co above bcc.", "The gap in r²SCAN is typically 20 to 30% too narrow, by our tests."], "caution": "The crystal's structure or ground state is in some doubt; see the notes after the results.", "values": {"net_doping_per_cm3": [1e+18, 1e+19, 1e+20, 1e+21], "seebeck_coefficient_microvolt_per_K": {"300 K": [673, 475, 279, 90], "600 K": [731, 532, 334, 134], "900 K": [761, 563, 364, 165]}, "seebeck_coefficient_with_scattering_by_density_of_states_microvolt_per_K": {"300 K": [626, 429, 243, 77], "600 K": [705, 507, 309, 113], "900 K": [736, 537, 339, 139]}, "conductivity_over_relaxation_time_1e18_per_ohm_m_s": {"300 K": [0.034, 0.34, 3.5, 36], "600 K": [0.034, 0.34, 3.4, 32], "900 K": [0.03, 0.3, 3.0, 28]}, "fermi_level_below_the_valence_band_top_eV": {"300 K": [-0.13, -0.07, -0.01, 0.09], "600 K": [-0.32, -0.2, -0.08, 0.08], "900 K": [-0.53, -0.35, -0.16, 0.04]}, "conductivity_mass_in_electron_masses": {"300 K": [0.82, 0.82, 0.81, 0.78], "600 K": [0.84, 0.84, 0.84, 0.88], "900 K": [0.94, 0.94, 0.95, 1.0]}, "seebeck_mass_in_electron_masses": {"300 K": [4.0, 4.0, 4.0, 3.2], "600 K": [3.1, 3.1, 3.1, 2.6], "900 K": [2.6, 2.6, 2.6, 2.3]}, "highest_power_factor_over_relaxation_time_1e10_W_per_m_K2_s": {"300 K": 38, "600 K": 63, "900 K": 76}, "doping_at_that_power_factor_per_cm3": {"300 K": 4e+20, "600 K": 6e+20, "900 K": 8e+20}, "seebeck_coefficient_at_that_power_factor_microvolt_per_K": {"300 K": 161, "600 K": 180, "900 K": 185}, "gap_of_these_bands_eV": 2.39}, "structure": {"origin_choice": 2, "cell": {"a": 10.592}, "sites": [["Zn", "8a", 0.125, 0.125, 0.125], ["Al", "16d", 0.5, 0.5, 0.5], ["Se", "32e", 0.259, 0.259, 0.259]], "relaxed_in": "r²SCAN", "starting_structure": "a calculated one from the Materials Project"}, "ground_state": {"method": "r²SCAN", "program": "dft", "energy_above_hull_meV_per_atom": 42, "magnetic_order": "none"}, "notes_on_the_results": {"notes": ["The bands are r²SCAN's, corrected by a fit to HSE06's own levels at 45 k-points. Near the edges the fit misses a point that is left out of it by about 13 meV, on average.", "The bands have a gap of 2.39 eV, against a gap of 2.02 eV in r²SCAN with spin–orbit coupling.", "Within 0.3 eV of their top, the valence bands have maxima at Γ (one valley, shared by 2 bands) and at L (4 valleys, 0.28 eV lower). Near the conduction band's bottom the fit misses one of HSE06's own levels by 41 meV. Valleys with a barrier of under 15 meV between them count as one.", "The remaining notes are on the crystal's structure and ground state.", "The crystal lies 42 meV per atom above another structure of this formula, a measured one (COD 1537366) in space group I-4."]}, "run_times": {"this_property": ["r²SCAN+SOC single point with band energies, 3 runs (14 atoms, 3×3×3 k-mesh): from 9 s (bands at 10 k-points) to 42 s (bands at 71 k-points) on 16 vCPUs (AMD EPYC), summing to 82 s.", "r²SCAN+SOC single point with band energies, 2 runs (14 atoms, 3×3×3 k-mesh): 16 s (bands at 3 k-points) and 17 s (bands at 2 k-points) on 4 vCPUs (AMD EPYC).", "Gaussian-process model of a hybrid's correction to the bands, 4 runs: 1 to 2 s each on 4 vCPUs (AMD EPYC), summing to 5 s.", "HSE06+SOC single point with band energies, 4 runs (14 atoms, 16 k-points, light settings): from 62 s to 76 s (both of those: bands at 9 k-points) on 32 vCPUs (AMD EPYC), summing to 4.8 min.", "BoltzTraP2, band interpolation and Boltzmann transport (14 atoms, 16 bands, 113 irreducible k-points): 5 s on 4 vCPUs (AMD EPYC).", "BoltzTraP2, band interpolation and search for valleys (14 atoms, 16 bands, 113 irreducible k-points): 6 s on 4 vCPUs (AMD EPYC).", "Together these used 3.0 vCPU-hours."]}}